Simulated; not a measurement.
{"reaction": "MoBr5 + SiH4 → MoHBr4 + SiH3Br", "what": "Exchange of Br in molybdenum pentabromide with SiH4, giving the hydride and SiH3–Br, in the gas", "about": "Each species is calculated as one uncharged molecule in vacuum, in its lowest form found, whatever its form in a real solid, liquid or vapour. Molecules are chosen to fill series, and some have never been made.", "series": ["Exchange of Br in MBr5 with SiH4, giving the hydride and SiH3–Br, in the gas", "Exchange of X in MoX5 with SiH4, giving the hydride and SiH3–X, in the gas", "Exchange of Br in MoBr5 with a co-reactant, in the gas"], "method": {"program": "The DFT code, in Gaussian basis sets, with all electrons and scalar relativity (X2C).", "structures": "Shapes, conformers and spins were searched with the learned potential OrbMol-v2. The lowest few of each spin were then relaxed in PBE0-D3(BJ), which also gave the harmonic vibrations. That used x2c-TZVPPall on C and H, and the energies' basis on other atoms.", "energies": "Single points on those structures, each with a search for lower electronic states, in x2c-TZVPPall (quadruple zeta from K on) with added diffuse functions, and with no counterpoise correction. Open shells are unrestricted, and so is a singlet where that lowers it. Each species has the spin that is lowest in ωB97M-V, which is the main method. ωB97M(2) is a double hybrid. Its second-order term can fail badly for a partly filled d shell, above all in the first row.", "CCSD(T)": "On restricted Hartree–Fock orbitals, in x2c-TZVPPall, plus MP2's change on going to x2c-QZVPPall with added diffuse functions. Hf to Hg instead have cc-pwCVTZ-PP and cc-pwCVQZ-PP, with core potentials. The valence is correlated, with any shells just under it, and the rest is frozen. It isn't extrapolated to a complete basis.", "thermal_terms": "An ideal gas at 1 bar, of rigid rotors with PBE0-D3(BJ)'s unscaled harmonic vibrations. The entropy of modes under about 100 cm⁻¹ is damped by Grimme's formula. Only one conformer counts, so entropies and free energies of floppy molecules are rough. All the methods share these terms, and the spin–orbit shift.", "charges_and_bond_orders": "Intrinsic charges and spin populations come from the DFT code's own form of intrinsic atomic orbitals, and bond orders are Wiberg–Mayer indices in similar orbitals.", "spin_orbit_coupling": "Its shift is that of self-consistent two-component PBE0, in a triple-zeta basis with spin–orbit core potentials on heavy atoms. A light degenerate radical has its first-order lowering instead, and a free F, Cl or Br atom has its hydride's shift plus that lowering (an atom's from the DFT code's built-in PBE atom)."}, "check_against_measurements": "This reaction counts as unchecked, as the check had too few cases like it. On 30 measured exchange enthalpies (nearly all the mean, per ligand, of replacing all of a centre's halides, methyls or hydrides with HF or water), ωB97M-V is off by a mean of 5 kJ/mol (11%), and passes the marks that were set beforehand.", "check_of_the_search": "Of 139 random reactions that were searched again, with 2.5 times the effort and other random starts, 0 of 263 species and 2 of 32 saddles came out over 4 kJ/mol lower. The largest fall in a barrier was 41 kJ/mol (13%). The reaction enthalpies moved by a mean of 0.1 kJ/mol (0.04%). That leaves out 1 whose repeat hadn't ended.", "products_less_reactants": {"enthalpy_at_298_K_kJ_per_mol": {"ωB97M-V": -34.5, "PBE0-D3(BJ)": -22.2, "r²SCAN-D4": -13.6, "ωB97M(2)": -10.7, "CCSD(T)": -22.3}, "agreement": "The 5 values agree on its sign. They span 24 kJ/mol, or 69% of ωB97M-V's.", "its_parts_kJ_per_mol": {"ωB97M-V electronic energy": -37.4, "spin–orbit shift": 1.8, "PBE0-D3(BJ) zero-point energy": 4.0, "heating to 298 K": -2.9}, "PBE0-D3(BJ)_entropy_at_298_K_J_per_mol_K": 20, "ωB97M-V_Gibbs_energy_at_1_bar_kJ_per_mol": {"298 K": -40, "500 K": -44, "700 K": -47}, "D3(BJ)_dispersion's_part_of_PBE0's_value_kJ_per_mol": 6.5}, "barrier": {"path": "One step, in the reactant's spin, in which one molecule of silane passes a hydrogen to the centre and takes the ligand, through a four-membered ring. No other mechanism was searched, and one may be faster.", "search": "It's the lowest found in 16 tries with the learned potential OrbMol-v2, refined in PBE0-D3(BJ). It was followed downhill to both sides in PBE0-D3(BJ) too.", "check_against_measurements": "This kind of step is unchecked, as the check had no such case. A check on 9 measured activation energies (of β-hydride elimination from alkyls of B, Al and Ga, and of the decay of SiH4, Si2H6 and GeH4) missed its marks, as only 5 gave a saddle in PBE0. With ωB97M-V added for such saddles, 9 of the same cases give one, and ωB97M-V is off by a mean of 10 kJ/mol (6.3%), and most on Si2H6, whose saddle lies under its products. Its changes between like molecules are 83% off, and too few are clear for a verdict.", "from_the_separate_reactants_to_the_saddle_without_tunnelling": {"enthalpy_at_298_K_kJ_per_mol": {"ωB97M-V": 49.0, "PBE0-D3(BJ)": 40.2, "r²SCAN-D4": 52.3, "ωB97M(2)": 53.9, "CCSD(T)": 49.7}, "agreement": "The 5 values agree on its sign. They span 14 kJ/mol, or 28% of ωB97M-V's.", "its_parts_kJ_per_mol": {"ωB97M-V electronic energy": 45.5, "spin–orbit shift": 0.6, "PBE0-D3(BJ) zero-point energy": 6.4, "heating to 298 K": -3.5}, "PBE0-D3(BJ)_entropy_at_298_K_J_per_mol_K": -151, "ωB97M-V_Gibbs_energy_at_1_bar_kJ_per_mol": {"298 K": 94, "500 K": 126, "700 K": 158}, "D3(BJ)_dispersion's_part_of_PBE0's_value_kJ_per_mol": -21.9}, "saddle_in_PBE0-D3(BJ)": {"imaginary_wavenumber_cm⁻¹": 143, "breaking": [{"bond": "Si–H", "length_Å": 1.661, "order": 0.42}, {"bond": "Mo–Br", "length_Å": 2.66, "order": 0.49}], "forming": [{"bond": "Mo–H", "length_Å": 1.769, "order": 0.4}, {"bond": "Br–Si", "length_Å": 2.619, "order": 0.36}], "moving_hydrogen's_intrinsic_charge_e": -0.15, "centre's_intrinsic_charge_e": 0.96, "atoms_Å": "Mo 0.000 0.000 0.000; Br 0.461 0.742 -2.193; Br 2.120 -1.030 0.704; Br -2.363 0.461 0.327; Br -0.655 -2.269 -1.224; Br 0.502 1.828 1.475; Si -0.361 -2.813 1.321; H -0.596 -1.175 1.181; H 0.562 -3.858 0.844; H -1.785 -3.203 1.385; H 0.106 -2.452 2.691"}}, "rates": {"method": "Transition-state theory for this one path, with no tunnelling or recrossing, for a free precursor molecule in 100 Pa of the co-reactant. It's capped where the step or its reverse would outrun the collisions of hard spheres 5 Å across. It's the forward rate alone, in the high-pressure limit, so a small molecule at a reactor's pressure can be far slower, and a surface far faster. The rates aren't checked against measurements, and an error of 10 kJ/mol changes one 8-fold at 300 °C. The methods share their entropies, whose error can be tenfold too, and isn't in the spread.", "200 °C": {"log10_of_the_rate_per_s": {"ωB97M-V": -3.4, "PBE0-D3(BJ)": -2.5, "r²SCAN-D4": -3.8, "ωB97M(2)": -4.0, "CCSD(T)": -3.5}, "spread_across_methods_in_powers_of_ten": 1.5, "in_ωB97M-V": {"set_by": "the saddle", "ΔH_kJ_per_mol": 50, "log10_of_the_prefactor_of_exp(−ΔH/RT)_per_s": 2.0}}, "300 °C": {"log10_of_the_rate_per_s": {"ωB97M-V": -2.4, "PBE0-D3(BJ)": -1.6, "r²SCAN-D4": -2.7, "ωB97M(2)": -2.9, "CCSD(T)": -2.5}, "spread_across_methods_in_powers_of_ten": 1.2, "in_ωB97M-V": {"set_by": "the saddle", "ΔH_kJ_per_mol": 50, "log10_of_the_prefactor_of_exp(−ΔH/RT)_per_s": 2.1}}, "400 °C": {"log10_of_the_rate_per_s": {"ωB97M-V": -1.7, "PBE0-D3(BJ)": -1.1, "r²SCAN-D4": -2.0, "ωB97M(2)": -2.1, "CCSD(T)": -1.8}, "spread_across_methods_in_powers_of_ten": 1.1, "in_ωB97M-V": {"set_by": "the saddle", "ΔH_kJ_per_mol": 51, "log10_of_the_prefactor_of_exp(−ΔH/RT)_per_s": 2.2}}}, "species": [{"species": "MoBr5", "name": "molybdenum pentabromide", "formula": "Br5Mo", "spin": "doublet", "⟨S²⟩_in_ωB97M-V": 0.764, "starts_relaxed": {"by the learned potential": 16, "by DFT, until clearly higher": 6}, "in_PBE0-D3(BJ)": {"bonds_to_the_centre": [{"ligand": "Br", "count": 2, "distances_Å": {"Mo–Br": 2.409}, "bond_order": 0.98, "relaxed_force_constant_N_per_m": 129, "ligand's_intrinsic_charge_e": -0.2}, {"ligand": "Br", "count": 2, "distances_Å": {"Mo–Br": 2.433}, "bond_order": 0.94, "relaxed_force_constant_N_per_m": 154, "ligand's_intrinsic_charge_e": -0.24}, {"ligand": "Br", "count": 1, "distances_Å": {"Mo–Br": 2.328}, "bond_order": 1.15, "relaxed_force_constant_N_per_m": 170, "ligand's_intrinsic_charge_e": -0.09}], "angles_degrees": {"Br–Mo–Br": [86, 100, 113, 133, 159]}, "centre's_charge_e": {"intrinsic": 0.98, "Bader": 1.75}, "centre's_intrinsic_spin_population": 0.98, "dipole_moment_D": 1.7, "highest_filled_level_eV": -7.49, "orbital_gap_eV": 2.5, "zero_point_energy_kJ_per_mol": 12.1, "entropy_at_298_K_J_per_mol_K": 459, "strongest_harmonic_infrared_bands_[cm⁻¹,km/mol]": [[298, 101], [312, 59], [342, 52]], "atoms_Å": "Mo 0.000 0.000 0.000; Br 0.300 1.377 -1.954; Br 2.429 -0.115 0.079; Br -2.238 0.948 0.110; Br -0.508 -2.216 -0.501; Br 0.117 0.443 2.365"}}, {"species": "SiH4", "name": "silane", "formula": "H4Si", "smiles": "[SiH4]", "spin": "singlet"}, {"species": "MoHBr4", "name": "tetrabromohydridomolybdenum", "formula": "HBr4Mo", "spin": "doublet", "⟨S²⟩_in_ωB97M-V": 0.759, "starts_relaxed": {"by the learned potential": 16, "by DFT, until clearly higher": 5}, "in_PBE0-D3(BJ)": {"bonds_to_the_centre": [{"ligand": "H", "count": 1, "distances_Å": {"Mo–H": 1.645}, "bond_order": 0.79, "relaxed_force_constant_N_per_m": 244, "ligand's_intrinsic_charge_e": -0.04}, {"ligand": "Br", "count": 2, "distances_Å": {"Mo–Br": 2.413}, "bond_order": 0.97, "relaxed_force_constant_N_per_m": 189, "ligand's_intrinsic_charge_e": -0.24}, {"ligand": "Br", "count": 2, "distances_Å": {"Mo–Br": 2.362}, "bond_order": 1.06, "relaxed_force_constant_N_per_m": 206, "ligand's_intrinsic_charge_e": -0.2}], "angles_degrees": {"Br–Mo–Br": [100, 115, 143], "Br–Mo–H": [71, 122]}, "centre's_charge_e": {"intrinsic": 0.91, "Bader": 1.65}, "centre's_intrinsic_spin_population": 0.92, "dipole_moment_D": 0.28, "highest_filled_level_eV": -7.01, "orbital_gap_eV": 2.79, "zero_point_energy_kJ_per_mol": 30.2, "entropy_at_298_K_J_per_mol_K": 421, "strongest_harmonic_infrared_bands_[cm⁻¹,km/mol]": [[232, 2], [296, 204], [654, 1], [868, 3], [2066, 10]], "atoms_Å": "Mo 0.000 0.000 0.000; H -1.174 -0.339 -1.101; Br 0.977 -1.262 -1.809; Br 1.319 1.957 -0.115; Br -2.082 0.944 0.771; Br 0.490 -1.437 1.810"}}, {"species": "SiH3Br", "name": "bromosilane", "formula": "H3BrSi", "spin": "singlet", "starts_relaxed": {"by the learned potential": 16, "by DFT, until clearly higher": 3}, "in_PBE0-D3(BJ)": {"bonds_to_the_centre": [{"ligand": "H", "count": 3, "distances_Å": {"Si–H": 1.48}, "bond_order": 0.94, "relaxed_force_constant_N_per_m": 290, "ligand's_intrinsic_charge_e": -0.11}, {"ligand": "Br", "count": 1, "distances_Å": {"Si–Br": 2.217}, "bond_order": 0.96, "relaxed_force_constant_N_per_m": 234, "ligand's_intrinsic_charge_e": -0.28}], "angles_degrees": {"Br–Si–H": [108], "H–Si–H": [111]}, "centre's_charge_e": {"intrinsic": 0.62, "Bader": 2.69}, "dipole_moment_D": 1.25, "highest_filled_level_eV": -8.46, "orbital_gap_eV": 7.8, "zero_point_energy_kJ_per_mol": 67.2, "entropy_at_298_K_J_per_mol_K": 263, "strongest_harmonic_infrared_bands_[cm⁻¹,km/mol]": [[428, 40], [921, 284], [942, 96], [2240, 58], [2255, 161]], "atoms_Å": "Si 0.000 0.000 0.000; H -0.192 -1.029 -1.046; H -1.290 0.641 0.340; H 0.618 -0.595 1.205; Br 1.367 1.556 -0.791"}}], "run_times": ["search over shapes, conformers and spins, with the learned potential OrbMol-v2, 4 runs (5 to 6 atoms): 10 to 24 s each on 4 vCPUs (AMD EPYC).", "PBE0-D3(BJ) relaxations and vibrations, in the DFT code, 2 runs (6 atoms): 2,000 to 3,345 s each on 8 vCPUs (AMD EPYC).", "single points in four functionals, with PBE0's charges and bond orders, in the DFT code, 3 runs (6 to 11 atoms): 207 to 383 s each on 8 vCPUs (AMD EPYC, Intel Xeon).", "PBE0-D3(BJ) relaxations and vibrations, in the DFT code, 2 runs (5 atoms): 10 to 38 s each on 4 vCPUs (AMD EPYC).", "single points in four functionals, with PBE0's charges and bond orders, in the DFT code, 2 runs (5 atoms): 12 to 15 s each on 4 vCPUs (AMD EPYC).", "PBE0 single points without and with spin–orbit coupling, in the DFT code, 4 runs (5 to 6 atoms): 2 to 205 s each on 4 vCPUs (AMD EPYC).", "CCSD(T) in a triple-zeta basis, and MP2 in a quadruple-zeta one, in the DFT code, 2 runs (6 to 11 atoms): 124 to 288 s each on one H200.", "CCSD(T) in a triple-zeta basis, and MP2 in a quadruple-zeta one, in the DFT code, 2 runs (5 atoms): 5 to 7 s each on 4 vCPUs (AMD EPYC).", "CCSD(T) in a triple-zeta basis, and MP2 in a quadruple-zeta one, in the DFT code, in which at least one calculation stopped for want of memory (6 atoms): 324 s on 16 vCPUs (AMD EPYC).", "CCSD(T) in a triple-zeta basis, and MP2 in a quadruple-zeta one, in the DFT code (6 atoms): 694 s on 32 vCPUs (AMD EPYC).", "search for the saddle point, with the learned potential OrbMol-v2 (11 atoms): 135 s on 4 vCPUs (AMD EPYC).", "PBE0-D3(BJ) saddle search and vibrations, in the DFT code (11 atoms): 3,512 s on 8 vCPUs (AMD EPYC).", "PBE0 single points without and with spin–orbit coupling, in the DFT code (11 atoms): 171 s on 8 vCPUs (AMD EPYC)."]}